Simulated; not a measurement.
{"material": "amorphous SiO₂/largely crystalline HfO₂ with an oxide layer of 75% Pb and 25% Th", "family": "dipole layers between amorphous silica and largely crystalline hafnia", "design": {"dopant": "Pb", "codopant": "Th", "share": 25}, "added_cations_1e14_per_cm2": {"Pb": 5.44, "Th": 1.81}, "method": "Learned potentials made this structure. NEP89 quenched the two films, and PET-MAD relaxed them, and then, with every mass set to 25 u, melted the middle of the stack at 5000 K, held it at 3200 K for 4.5 ps, cooled it to 1400 K in 9 ps and then to 100 K, and relaxed it. r²SCAN at 500 eV (PAW, Γ point, dipole correction) then relaxed it for up to 12 steps, towards 0.12 eV/Å. Atoms tagged 0 stayed where the potentials put them, and those tagged 2 moved as one body. The undoped stacks' and crystalline oxides' values were calculated beforehand in the DFT code, with the same PAW files. A threshold shift is the vacuum step of a blank, which is the same stack with a layer of HfO₂, less this stack's.", "check_against_measurements": "This method missed its check: for six elements, differences between mean shifts were 0.32 V off, where 0.25 was allowed and predicting no change gives 0.44. That supports a large change's direction, and not its size. The other quantities are unchecked. No measured shift was compared for Pb. No measured shift was compared for Th.", "limits": "There is no silicon channel, gate metal or fixed charge, and the layer was put at the interface by hand. The potentials have no explicit long-range electrostatics. PET-MAD's energies favour large dipoles more than r²SCAN's do, so it probably exaggerates differences between layers. The slab's free faces can set its gap. The melt's height is fixed by an assumed volume for each oxide, which the added thickness mostly repeats.", "note": "This is one small glass. Its step scatters from glass to glass by 0.6 to 1.2 V, depending on the layer, so only the mean of many is a prediction. A state's shares are as the DFT code divides it among the atoms, and another division would give other shares.", "zero_of_the_shifts": "The blank only adds HfO₂ to HfO₂, which should shift nothing, yet its vacuum step lies 0.26 ± 0.05 V from that of the stack with no layer, for an unknown cause. So the zero of these shifts is unsure by about that much, and those from the blank were mostly more negative than the measured ones.", "threshold_shift_of_all_cells_V": {"mean": -0.705, "standard_error": 0.078, "cells": 128, "mean_from_the_stack_with_no_layer": -0.44}, "r2SCAN": {"vacuum_step_hafnia_less_silica_eV": -1.982, "slab_gap_eV": 3.444, "highest_filled_state_shares": {"O": 0.76, "Si": 0.03, "Hf": 0.0, "Pb": 0.21, "Th": 0.0}, "lowest_empty_state_shares": {"O": 0.44, "Si": 0.0, "Hf": 0.4, "Pb": 0.16, "Th": 0.0}, "threshold_shift_V": 0.643, "largest_force_left_eV_per_angstrom": 0.131, "dopants": {"Pb": {"effective_coordination_number": 3.3, "oxygen_bond_angstrom": 2.299, "share_of_its_oxygens_on_Si": 0.59, "share_of_its_oxygens_on_Hf": 0.53}, "Th": {"effective_coordination_number": 5.45, "oxygen_bond_angstrom": 2.309, "share_of_its_oxygens_on_Si": 0.75, "share_of_its_oxygens_on_Hf": 0.42}}, "Si_O_Si_bridges": 37, "oxygens_on_one_Si": 22, "O_O_bonds": 0}, "structure_from_the_learned_potentials": {"cell_angstrom": [10.5, 10.5, 30.0], "elements": "O Si O O O O Si O O O Si O O O Si O O Si O Si O Si O O O Si O Si Si O Si Si O O O O Si O O O O O Si O O O O O Si Si Si Si O O O O O O O O Si O O Si Si Si O O Si O Si O Hf O O O Hf Hf Hf O O O Hf Hf O O O Hf Hf O O Hf O O O O Hf O O Hf Hf Hf O O O O O O Hf O Hf O O O O O Hf O Hf Hf O Hf O Hf O O O O O O Hf O Hf O O O O O Hf Hf O O O O O Pb Pb Pb O Pb Pb O O O Th O O O O Th O Pb", "tags": "101011110110010110111010100010111101110000100001001010100100000101101100222222211122122112121111122112221122211121212121212121212211221212111211111111111111111111", "positions_angstrom": [[3.243, 0.511, 11.606], [9.276, 6.598, 8.942], [2.773, 8.463, 11.215], [2.996, 5.014, 5.225], [8.585, 2.4, 10.897], [7.215, 8.066, 12.099], [10.176, 7.902, 14.395], [2.383, 1.267, 14.088], [1.563, 6.036, 6.956], [8.78, 6.411, 10.53], [6.712, 9.604, 11.866], [9.256, 2.443, 7.51], [2.486, 1.594, 8.949], [1.028, 2.333, 16.059], [8.118, 1.306, 7.398], [3.925, 9.592, 13.805], [5.083, 4.722, 13.004], [5.619, 5.34, 8.496], [4.766, 1.655, 13.391], [3.711, 9.644, 10.703], [6.582, 1.633, 15.437], [3.418, 9.474, 7.479], [10.165, 2.188, 13.648], [8.483, 7.932, 8.424], [3.592, 2.253, 16.393], [4.455, 5.193, 5.928], [5.246, 6.572, 5.566], [1.819, 4.564, 6.292], [3.576, 0.525, 13.23], [4.248, 5.209, 7.586], [10.05, 2.208, 15.247], [1.597, 2.683, 9.797], [1.919, 1.545, 18.586], [2.579, 3.729, 10.534], [0.328, 7.123, 8.888], [7.588, 5.452, 12.721], [2.398, 1.402, 15.719], [0.463, 6.72, 15.137], [0.644, 3.569, 8.797], [4.739, 2.2, 7.642], [10.146, 8.079, 6.514], [4.772, 8.794, 6.903], [8.246, 6.801, 12.051], [6.522, 4.073, 7.977], [7.016, 1.912, 6.364], [3.622, 9.763, 9.082], [6.17, 6.789, 8.024], [5.951, 1.826, 10.83], [5.922, 2.996, 6.886], [5.887, 7.631, 6.65], [7.445, 1.427, 10.397], [8.675, 8.676, 6.998], [0.734, 1.991, 10.959], [8.685, 10.321, 7.047], [7.795, 10.38, 10.934], [0.257, 4.085, 6.189], [2.465, 3.141, 6.814], [2.239, 10.425, 16.349], [2.119, 8.528, 7.332], [7.323, 1.287, 8.813], [10.026, 3.853, 7.643], [3.101, 0.407, 6.746], [5.366, 3.873, 5.626], [6.561, 4.462, 13.572], [0.922, 7.451, 7.395], [6.336, 1.505, 13.857], [6.987, 2.891, 13.203], [9.201, 5.213, 8.043], [8.93, 5.916, 18.052], [5.398, 5.156, 10.053], [3.167, 1.871, 7.494], [7.318, 8.254, 6.16], [9.71, 2.4, 23.245], [8.355, 9.404, 24.706], [3.104, 5.9, 24.716], [8.355, 5.9, 24.707], [9.723, 5.899, 23.239], [7.053, 4.147, 24.345], [9.723, 9.401, 23.237], [7.14, 5.71, 20.94], [10.451, 5.265, 17.906], [6.902, 8.989, 17.221], [1.808, 7.65, 24.346], [7.06, 7.65, 24.337], [4.332, 5.765, 20.997], [8.296, 0.664, 22.755], [5.905, 2.402, 24.774], [3.876, 2.479, 18.371], [3.726, 7.867, 20.383], [3.047, 4.142, 22.765], [9.033, 8.571, 15.416], [1.8, 0.652, 24.353], [4.825, 0.853, 18.791], [1.045, 7.857, 18.102], [3.746, 8.797, 18.534], [0.721, 8.987, 13.778], [0.299, 7.674, 20.081], [0.652, 2.4, 24.775], [5.576, 4.148, 22.961], [0.62, 3.199, 18.258], [9.011, 4.124, 20.622], [4.47, 5.9, 23.243], [0.327, 4.148, 22.962], [5.915, 5.905, 24.765], [9.578, 8.971, 21.055], [9.575, 2.21, 21.231], [3.059, 7.652, 22.761], [5.574, 0.654, 22.961], [4.458, 2.402, 23.252], [7.573, 0.818, 18.188], [8.185, 1.132, 20.126], [7.137, 2.805, 20.52], [5.916, 9.399, 24.767], [8.122, 4.72, 18.845], [5.585, 7.652, 22.949], [5.816, 7.751, 19.771], [7.053, 0.653, 24.344], [4.377, 9.458, 21.206], [4.47, 9.402, 23.245], [1.811, 9.716, 18.132], [3.096, 2.403, 24.734], [7.675, 7.701, 20.701], [8.297, 4.141, 22.757], [5.787, 9.622, 18.783], [0.663, 5.904, 24.77], [9.771, 6.014, 21.109], [3.104, 9.403, 24.717], [8.921, 7.283, 19.013], [0.326, 0.654, 22.962], [3.045, 0.664, 22.766], [2.512, 4.589, 20.609], [1.765, 9.18, 20.247], [1.802, 4.147, 24.352], [8.347, 2.402, 24.725], [9.38, 2.512, 18.828], [0.337, 7.651, 22.952], [8.094, 6.061, 16.727], [8.31, 7.652, 22.752], [5.814, 4.356, 20.284], [8.743, 10.027, 17.015], [7.218, 9.795, 20.278], [0.662, 9.398, 24.768], [5.482, 3.847, 18.352], [1.984, 6.522, 20.386], [6.786, 0.031, 13.251], [10.389, 0.278, 12.266], [1.772, 6.241, 16.762], [6.946, 7.454, 15.515], [9.427, 7.226, 13.068], [9.956, 3.701, 11.901], [2.731, 7.802, 13.287], [10.25, 10.083, 18.258], [5.284, 9.476, 11.146], [9.303, 3.444, 15.953], [7.281, 3.256, 16.843], [9.345, 0.845, 15.723], [4.08, 3.128, 20.568], [0.638, 3.887, 20.215], [2.545, 4.14, 18.606], [4.606, 3.465, 11.267], [6.607, 4.596, 15.168], [1.656, 0.868, 20.945]]}, "structure_after_r2SCAN": {"cell_angstrom": [10.5, 10.5, 30.0], "elements": "O Si O O O O Si O O O Si O O O Si O O Si O Si O Si O O O Si O Si Si O Si Si O O O O Si O O O O O Si O O O O O Si Si Si Si O O O O O O O O Si O O Si Si Si O O Si O Si O Hf O O O Hf Hf Hf O O O Hf Hf O O O Hf Hf O O Hf O O O O Hf O O Hf Hf Hf O O O O O O Hf O Hf O O O O O Hf O Hf Hf O Hf O Hf O O O O O O Hf O Hf O O O O O Hf Hf O O O O O Pb Pb Pb O Pb Pb O O O Th O O O O Th O Pb", "tags": "101011110110010110111010100010111101110000100001001010100100000101101100222222211122122112121111122112221122211121212121212121212211221212111211111111111111111111", "positions_angstrom": [[3.316, 0.495, 11.484], [9.276, 6.598, 8.942], [2.473, 8.558, 11.142], [2.996, 5.014, 5.225], [8.747, 1.654, 11.043], [7.093, 7.789, 12.126], [10.197, 7.828, 14.207], [2.342, 1.123, 13.883], [1.563, 6.036, 6.956], [8.731, 6.306, 10.486], [6.578, 9.289, 11.766], [9.256, 2.443, 7.51], [2.486, 1.594, 8.949], [0.976, 1.966, 15.888], [8.118, 1.306, 7.398], [3.928, 9.514, 13.69], [5.143, 4.505, 13.049], [5.619, 5.34, 8.496], [4.78, 1.565, 13.3], [3.613, 9.562, 10.666], [6.514, 1.245, 15.311], [3.418, 9.474, 7.479], [10.095, 1.703, 13.527], [8.483, 7.932, 8.424], [3.554, 1.886, 16.172], [4.455, 5.193, 5.928], [5.246, 6.572, 5.566], [1.819, 4.564, 6.292], [3.6, 0.442, 13.102], [4.248, 5.209, 7.586], [9.989, 1.902, 15.098], [1.648, 2.74, 9.787], [1.871, 1.188, 18.32], [2.699, 3.772, 10.43], [0.328, 7.123, 8.888], [7.616, 5.258, 12.771], [2.344, 1.07, 15.503], [0.603, 6.712, 14.917], [0.644, 3.569, 8.797], [4.739, 2.2, 7.642], [10.146, 8.079, 6.514], [4.772, 8.794, 6.903], [8.207, 6.604, 12.023], [6.522, 4.073, 7.977], [7.016, 1.912, 6.364], [3.622, 9.763, 9.082], [6.17, 6.789, 8.024], [6.024, 1.655, 10.88], [5.922, 2.996, 6.886], [5.887, 7.631, 6.65], [7.421, 1.055, 10.382], [8.675, 8.676, 6.998], [0.848, 2.045, 10.989], [8.685, 10.321, 7.047], [7.55, 9.93, 10.645], [0.257, 4.085, 6.189], [2.465, 3.141, 6.814], [2.166, 10.072, 16.07], [2.119, 8.528, 7.332], [7.323, 1.287, 8.813], [10.026, 3.853, 7.643], [3.101, 0.407, 6.746], [5.366, 3.873, 5.626], [6.612, 4.234, 13.644], [0.922, 7.451, 7.395], [6.34, 1.276, 13.723], [7.079, 2.685, 13.199], [9.201, 5.213, 8.043], [9.06, 5.644, 17.633], [5.425, 5.115, 10.056], [3.167, 1.871, 7.494], [7.318, 8.254, 6.16], [9.656, 2.006, 22.917], [8.301, 9.01, 24.378], [3.05, 5.506, 24.388], [8.3, 5.506, 24.379], [9.668, 5.505, 22.91], [6.999, 3.754, 24.016], [9.668, 9.008, 22.909], [7.126, 5.21, 20.546], [10.574, 4.962, 17.59], [6.895, 8.62, 17.075], [1.754, 7.256, 24.017], [7.005, 7.257, 24.009], [4.274, 5.35, 20.707], [8.242, 0.27, 22.427], [5.851, 2.008, 24.445], [3.841, 2.08, 18.124], [3.702, 7.434, 20.086], [2.992, 3.749, 22.436], [9.045, 8.502, 15.188], [1.746, 0.258, 24.024], [4.68, 0.397, 18.537], [1.076, 7.522, 17.83], [3.732, 8.346, 18.239], [0.695, 8.935, 13.57], [0.288, 7.358, 19.784], [0.598, 2.006, 24.447], [5.521, 3.754, 22.632], [0.578, 2.887, 17.92], [8.923, 3.751, 20.218], [4.416, 5.507, 22.915], [0.272, 3.754, 22.634], [5.86, 5.512, 24.437], [9.573, 8.668, 20.77], [9.57, 1.828, 20.909], [3.005, 7.259, 22.433], [5.52, 0.26, 22.633], [4.404, 2.008, 22.924], [7.494, 0.405, 18.107], [8.165, 0.637, 20.005], [7.135, 2.389, 20.236], [5.862, 9.005, 24.439], [8.196, 4.456, 18.358], [5.531, 7.258, 22.621], [5.797, 7.286, 19.486], [6.999, 0.259, 24.016], [4.396, 9.039, 20.867], [4.416, 9.008, 22.917], [1.853, 9.359, 17.876], [3.042, 2.009, 24.405], [7.661, 7.217, 20.369], [8.243, 3.748, 22.428], [5.737, 9.226, 18.618], [0.609, 5.51, 24.441], [9.665, 5.672, 20.786], [3.05, 9.01, 24.389], [8.956, 6.952, 18.703], [0.272, 0.261, 22.634], [2.991, 0.27, 22.438], [2.411, 4.203, 20.318], [1.778, 8.831, 19.986], [1.747, 3.754, 24.024], [8.292, 2.008, 24.396], [9.321, 2.219, 18.511], [0.283, 7.257, 22.624], [8.499, 6.077, 16.25], [8.256, 7.259, 22.423], [5.708, 3.862, 20.095], [8.72, 9.643, 16.874], [7.165, 9.327, 20.126], [0.608, 9.004, 24.44], [5.484, 3.371, 18.174], [1.927, 6.142, 20.098], [6.748, -0.168, 13.048], [10.547, -0.005, 11.77], [1.876, 5.959, 16.456], [6.918, 7.151, 15.313], [9.434, 7.094, 12.938], [9.758, 3.336, 11.979], [2.678, 7.741, 13.163], [10.25, 9.694, 18.09], [5.105, 9.117, 11.16], [9.359, 3.241, 15.732], [7.402, 2.669, 16.781], [9.125, 0.752, 15.836], [3.992, 2.658, 20.361], [0.556, 3.556, 19.899], [2.542, 3.761, 18.353], [4.682, 3.352, 11.226], [6.682, 4.298, 15.242], [1.583, 0.542, 20.611]]}, "run_times": ["melt and quench of 2 cells with the learned potential PET-MAD, 64 runs (162 atoms): 2,107 to 6,017 s each on 4 vCPUs (AMD EPYC, Intel Xeon).", "r²SCAN relaxation, 128 runs (162 atoms): 150 to 1,161 s each on 16 vCPUs (AMD EPYC, Intel Xeon).", "HSE06 single point, 4 runs (162 atoms): 513 to 1,019 s each on 16 vCPUs (AMD EPYC, Intel Xeon)."]}